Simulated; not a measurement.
{"formula": "HfTi5C3", "space_group": "C2/m", "property": "orbital make-up of the electronic states", "method": {"name": "r²SCAN, with Löwdin's projections of the states", "program": "our DFT code", "known_error": "In our tests on 61 crystals, our DFT code and VASP agreed within 0.05 eV on a centre and 1 point on a share nine times in ten, but another choice of orbitals often changes a share by 10 to 60% of itself, and typically moves a centre by 0.1 eV, or by 0.3 for an early metal's d and 0.7 for a metal's p."}, "notes": ["Our DFT code projects the states on free atoms' orbitals, made orthogonal by Löwdin's method, and our own script averages over energy, so counts and shares are approximate.", "A shell's centre is the mean energy of the middle 80% of its filled states, over all its element's atoms, and its marks are the means around their 10% and 90% points. Its count includes its share of the bonds, so a formally empty shell has one too.", "Energies are from the Fermi level, and states are counted down to −17 eV. A shell may have gaps between its marks, so its centre is a mean and needn't be a level. Weight in a distant band can pull a mark far out, and the centre too.", "Densities of states are of both spins, and are converged to about 5%, except beside narrow peaks and in dips. Those at the Fermi level are averaged over about 0.1 eV, so beside a steep edge they take in its tail.", "The rest of the states lies in shells that aren't named, such as most elements' outer s, or in no orbital, as between the atoms. Most metals' empty p shells aren't projected on, so their neighbours' counts and shares take in part of that weight.", "These states are calculated without spin–orbit coupling, which would split Hf 5d."], "values": {"filled_shells": {"Hf 5d": {"electrons_per_atom": 3.1, "centre_eV": -2.3, "lower_mark_eV": null, "upper_mark_eV": -0.5}, "Ti 3d": {"electrons_per_atom": 2.8, "centre_eV": -1.78, "lower_mark_eV": -5.6, "upper_mark_eV": -0.3}, "C 2p": {"electrons_per_atom": 3.4, "centre_eV": -3.32, "lower_mark_eV": -4.7, "upper_mark_eV": -2.0}}, "states_at_the_fermi_level_per_eV_per_atom": 0.6, "mean_states_per_eV_per_atom_in_ranges_from_the_fermi_level": {"−1.5 to 0 eV": 0.82, "−0.3 to 0 eV": 0.6, "0 to 0.3 eV": 0.57, "0 to 1.5 eV": 0.56}, "shares_at_the_fermi_level_percent": {"Ti 3d": 80, "Hf 5d": 10, "C 2p": 3, "the rest": 7}, "states_at_the_fermi_level_per_eV_per_atom_of_its_element": {"Hf 5d": 0.56, "Ti 3d": 0.86, "C 2p": 0.057}}, "structure": {"cell": {"a": 9.7, "b": 7.073, "c": 7.972, "beta": 115.6}, "sites": [["Hf", "4i", 0.1036, 0, 0.3045], ["Ti", "4g", 0, 0.3003, 0], ["Ti", "4i", 0.2352, 0, 0.0311], ["Ti", "4i", 0.4311, 0, 0.6339], ["Ti", "8j", 0.166, 0.2005, 0.6708], ["C", "2a", 0, 0, 0], ["C", "2c", 0, 0, 0.5], ["C", "4i", 0.3339, 0, 0.8343], ["C", "4i", 0.3416, 0, 0.3322]], "relaxed_in": "r²SCAN", "starting_structure": "a calculated one from the Alexandria database"}, "ground_state": {"method": "r²SCAN", "program": "our DFT code", "energy_above_hull_meV_per_atom": 55, "magnetic_order": "none"}, "notes_on_the_results": {"notes": ["Part of Hf 5d lies far down, among the s bands, which pull its lower mark down to −7.5 eV, so that isn't given as a value.", "Within 1.5 eV of the Fermi level the density of states, per eV and atom and averaged over about 0.1 eV, is highest (1.41) at −0.70 eV. It stays above half of that from −1.13 to −0.38 eV. Within 1.5 eV of the Fermi level it is lowest (0.24) at the lower end of that range."]}, "run_times": {"this_property": ["Our DFT code, r²SCAN single point with density of states (18 atoms, 245 k-points, 1,296-point k-mesh for the density of states): 67 s on 16 vCPUs (AMD EPYC)."]}}